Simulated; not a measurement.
{"formula": "AuInZrTe3", "space_group": "P2_1/m", "property": "Mössbauer parameters", "of": {"nucleus": "197Au"}, "method": {"name": "r²SCAN+rVV10", "program": "dft", "known_error": "Those of linear gold(I) were 11 to 38% too small, and those of square-planar gold(III) up to 1.9 mm/s off, most of all where the measured one is near zero."}, "notes": ["Spin–orbit coupling is left out, which can move the gradients at and beside Au, In and Te. In our tests it moved some heavy elements' by next to nothing, and Bi's in Bi₂Se₃ by over half.", "The remaining notes are on the crystal's structure and ground state.", "Without spin–orbit coupling, a narrow gap in r²SCAN+rVV10 of a compound of Sb, Te, Hg or Tl can be too wide as well as too narrow."], "structure": {"cell": {"a": 8.551, "b": 4.111, "c": 10.381, "beta": 109.75}, "sites": [["Au", "2e", 0.083, 0.25, 0.1055], ["In", "2e", 0.266, 0.25, 0.7799], ["Zr", "2e", 0.7085, 0.25, 0.6785], ["Te", "2e", 0.0705, 0.25, 0.3634], ["Te", "2e", 0.5556, 0.25, 0.3722], ["Te", "2e", 0.7249, 0.25, 0.957]], "relaxed_in": "r²SCAN+rVV10", "starting_structure": "a calculated one from the Alexandria database"}, "values": {"sites": {"Au": {"isomer_shift_mm_per_s": null, "quadrupole_splitting_mm_per_s": 0.44, "Vzz_1e21_V_per_m2": 4.05, "asymmetry": 0.42, "Vzz_axis": "towards a neighbouring Te"}}}, "ground_state": {"method": "r²SCAN+rVV10", "program": "dft", "energy_above_hull_meV_per_atom": 87, "magnetic_order": "none"}, "notes_on_the_results": {"notes": ["The parameters are for atoms at rest. Velocities are for the γ ray of 77.3 keV. The splitting has the sign of eQVzz, for the ground level's tabulated quadrupole moment Q of +547 mb (Stone, IAEA, INDC(NDS)-0833, 2021).", "At Au the isomer shift comes out as −0.02 mm/s.", "By Löwdin's projections in the DFT code, Au's d orbitals hold 9.71 electrons, and dxy + dx²−y² − (dxz + dyz)/2 − dz² is −0.01, with z along the axis of Vzz. These counts move charge from anions to cations, so they compare only between sites with like neighbours, and to about 0.03 electron. A positive imbalance makes Vzz more positive, but uneven p orbitals, which aren't counted, often outweigh it.", "The isomer shift is against a source in Pt, from the density at the nucleus by a straight line that is fitted to the measured shifts of 12 sites. It misses those by nearly a fifth of their range, so the shift isn't given as a value."]}, "run_times": {"this_property": ["r²SCAN+rVV10 single point with electric field gradients (12 atoms, 120 k-points): 25 s on 4 vCPUs (Intel Xeon).", "r²SCAN+rVV10 single point (12 atoms, 120 k-points): 15 s on 16 vCPUs (AMD EPYC).", "Together these used 5.7 vCPU-minutes."]}}